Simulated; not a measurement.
{"formula": "Ca2VO4", "space_group": "P2_1/c", "property": "Bader charges", "method": {"name": "r²SCAN+U (U = 1 eV on V), with Bader's analysis of the density", "program": "our DFT code", "known_error": "In our tests on over 100 crystals, our DFT code's and VASP's mean charges of an element differed by 0.01 e in the median, and by about 0.3 e at most, in perchlorates, where our DFT code's match a calculation with all the electrons."}, "notes": ["Sites are numbered by element in the order of the structure's list, and are given only where an element's atoms differ by 0.05 e or more.", "A Bader charge is not an oxidation state: in a salt it's usually smaller, and in an alloy it also counts how the atoms share the space.", "Our own script averages the atoms' charges, and gives any maximum of the density on a bond between two like atoms of a non-metal or metalloid to those atoms.", "The remaining notes are on the crystal's structure and ground state.", "r²SCAN+U can choose the wrong magnetic order, or give one to a crystal that really has none.", "A U can give moments to a compound with one d electron that really has none, as it does the metal SrVO₃, and VO₂, whose ions really pair."], "caution": "The crystal's structure or ground state is in some doubt; see the notes after the results.", "values": {"mean_charges_e": {"Ca": 1.59, "V": 2.04, "O": -1.31}, "charges_of_unlike_sites_e": {"O1": -1.34, "O2": -1.25, "O3": -1.33, "O4": -1.31}, "mean_basin_volumes_Å3": {"Ca": 11.8, "V": 8.3, "O": 15.1}}, "structure": {"cell": {"a": 5.655, "b": 6.878, "c": 10.428, "beta": 114.37}, "sites": [["Ca", "4e", 0.0054, 0.0079, 0.2102], ["Ca", "4e", 0.271, 0.6406, 0.0576], ["V", "4e", 0.3741, 0.2049, 0.0847], ["O", "4e", 0.1412, 0.1639, 0.6356], ["O", "4e", 0.2601, 0.5287, 0.5352], ["O", "4e", 0.2974, 0.15, 0.4254], ["O", "4e", 0.3053, 0.7412, 0.286]], "relaxed_in": "r²SCAN+U (U = 1 eV on V)", "starting_structure": "a guess, made by putting other elements into another crystal's structure, and relaxing or resizing it with learned potentials"}, "ground_state": {"method": "r²SCAN+U", "program": "our DFT code", "energy_above_hull_meV_per_atom": 45, "magnetic_order": "antiferromagnetic"}, "notes_on_the_results": {"notes": ["The remaining notes are on the crystal's structure and ground state.", "Another structure of this formula, one built by analogy with a form of Ca₂MnO₄, in space group I4_1/acd, lies 33 meV per atom below the crystal."]}, "run_times": {"this_property": ["Our DFT code, r²SCAN+U single point with Bader charges (28 atoms, 112 k-points, spin-polarised): 91 s on 16 vCPUs (AMD EPYC)."]}}